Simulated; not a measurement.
{"molecule": "SiF3(hfac)", "what": "The cross section and rate for the ionisation of trifluoro(hexafluoroacetylacetonato)silane by electrons, with its polarisability, in the gas", "formula": "C5HF9O2Si", "ligands": {"hfac": "hexafluoroacetylacetonato"}, "about": "Each species is calculated as one molecule in vacuum, in its lowest form found. Molecules are chosen to fill series, and some have never been made.", "series": ["The ions of Si(hfac)X3, in the gas", "The ions of SiF3X, in the gas"], "method": {"structure": "The lowest form found of the neutral, a singlet, from starts that the learned potential OrbMol-v2 proposed. It was relaxed in ωB97X-D3(BJ), in PySCF.", "cross_section": "The binary-encounter-Bethe (BEB) model of Kim and Rudd (Phys. Rev. A 50, 3954), a formula with no fitted constant, on the binding and kinetic energies of Hartree–Fock orbitals from PySCF 2.15.1. Those are in def2-TZVP. The level with the largest share (99%) of the orbital that ωB97X-D3(BJ)'s ion lacks is moved to ωB97M-V's vertical ionisation energy, as is any that lies above that, and the others keep Hartree–Fock's energies, which are often too deep. The rates depend strongly on those levels, so they're rougher than the peak. It's the total over all the ions that a collision gives, but leaves out excitation followed by autoionisation. Orbitals of like energies are listed together. Atoms beyond Ne have that basis uncontracted, and SBKJC core potentials, after Huo and Kim (Chem. Phys. Lett. 319, 576). Ionisation from those cores is left out.", "on_G₀W₀'s_levels": "The same sum, on ωB97X-D3(BJ)'s orbitals in that basis, with their binding energies from PySCF's G₀W₀ (density-fitted, by analytic continuation), and with no level moved. Each estimates a band of the photoelectron spectrum, without spin–orbit coupling, though beyond about 20 eV a real band often breaks up into satellites. Levels that DFT puts deeper than 40 eV only keep DFT's energies, and are marked so. A level's make-up is Löwdin's, in the free atoms' orbitals.", "dipole_and_polarisability": "ωB97M-V without its VV10 term, in PySCF, with all electrons in x2c-TZVPPall and diffuse functions. The polarisability is the electronic part alone, from the dipole in small static fields."}, "checks_against_measurements": ["On 13 measured peak cross sections of main-group molecules (etchants, CO2 and halides of Si, Ga, Ge and Sn), BEB on Hartree–Fock's levels is off by a mean of 1.54 Å² (20.6%), and it misses the limits that were set beforehand (20% in values, 50% in their differences, and 85% of those with the right sign). Its mean signed error is -9.8%, and its largest is 3.71 Å². Its differences between related molecules are 38% off, and 10 of the 11 that are clearly not zero have the right sign. On those 13, BEB on G₀W₀'s levels is off by 22.7%, and misses the limits too. On 7 more (alcohols, oxides of nitrogen and C2H2), which are too few to judge, the two are off by 12.5% and 20.6%, or 16.1% and 19.5% with a rough value for SiMe4.", "The rates, and the cross sections away from the peak, aren't checked.", "On 240 measured photoelectron bands up to 20 eV, of 50 small closed-shell molecules with no metal (matched in order), G₀W₀ is off by a mean of 0.24 eV (1.6%) and at most 1.0 eV, which passes the limit of 3% that was set beforehand. On 58 measured first bands of closed shells, many with heavy atoms, G₀W₀ is off by a mean of 0.15 eV (1.3%) and at most 0.5 eV, which passes the limit of 3% that was set beforehand. Radicals' aren't checked.", "On 16 measured polarisabilities (of hydrides, halides, three metallocenes and OsO4), ωB97M-V is off by a mean of 0.31 Å³ (3.6%), which passes the limit of 6% that was set beforehand, as do its trends. It had no case like this one, so this counts as unchecked."], "vertical_ionisation_energy_eV": {"ωB97M-V": 11.11, "PBE0-D3(BJ)": 11.04, "r²SCAN-D4": 10.78, "B2GP-PLYP-D3(BJ)": 11.28}, "Hartree–Fock_orbitals_[binding_eV,kinetic_eV,electrons]": [[11.9, 40.5, 2, "moved to the ionisation energy"], [13.8, 67.3, 2], [16.0, 66.0, 2], [16.6, 53.3, 2], [17.4, 63.9, 2], [17.9, 77.6, 6], [18.2, 81.7, 2], [18.6, 94.6, 4], [19.0, 84.8, 14], [19.5, 76.3, 4], [20.2, 76.1, 6], [20.3, 83.1, 4], [20.8, 75.0, 2], [21.1, 65.2, 2], [22.0, 67.3, 4], [23.4, 74.4, 8], [23.8, 60.2, 2], [24.9, 60.8, 2], [25.8, 68.7, 2], [27.9, 67.7, 2], [29.2, 61.6, 2], [31.4, 49.6, 2], [40.3, 71.8, 4], [43.9, 104.4, 4], [45.3, 103.5, 10], [48.0, 91.1, 4], [309.7, 435.9, 6], [314.4, 436.5, 4], [561.8, 794.3, 4], [717.2, 1013.4, 18]], "BEB_cross_section_Å²": {"12 eV": 0.0786, "15 eV": 0.399, "20 eV": 1.55, "30 eV": 6.9, "50 eV": 13.8, "70 eV": 17.0, "100 eV": 18.6, "200 eV": 17.4, "500 eV": 11.6, "1000 eV": 7.44}, "its_peak": {"eV": 118, "Å²": 18.8}, "BEB_rate_coefficient_for_Maxwellian_electrons_m³_per_s": {"kT = 2 eV": {"value": 6.5e-17, "with_the_methods'_highest_and_lowest_ionisation_energies": [6e-17, 7.6e-17]}, "kT = 3 eV": {"value": 7.6e-16, "with_the_methods'_highest_and_lowest_ionisation_energies": [7.3e-16, 8.3e-16]}, "kT = 5 eV": {"value": 7.9e-15, "with_the_methods'_highest_and_lowest_ionisation_energies": [7.8e-15, 8.2e-15]}, "kT = 10 eV": {"value": 6.7e-14, "with_the_methods'_highest_and_lowest_ionisation_energies": [6.7e-14, 6.8e-14]}}, "on_G₀W₀'s_levels": {"G₀W₀_levels_[binding_eV,kinetic_eV,electrons,make-up]": [[11.3, 46.5, 2, "61% C 2p, 32% O 2p"], [11.9, 70.1, 2, "63% O 2p"], [14.1, 72.2, 2, "47% O 2p, 29% F 2p"], [15.5, 74.4, 4, "50% F 2p, 28% O 2p"], [15.6, 85.5, 4, "84% F 2p"], [15.9, 81.1, 4, "73% F 2p"], [16.0, 96.0, 4, "99% F 2p"], [16.7, 86.2, 10, "90% F 2p"], [17.1, 77.6, 6, "81% F 2p"], [17.6, 69.7, 2, "67% F 2p"], [17.6, 82.9, 6, "91% F 2p"], [17.8, 81.7, 2, "83% F 2p"], [18.1, 56.3, 2, "37% F 2p, 22% C 2p"], [18.6, 60.7, 2, "29% F 2p, 29% O 2p"], [18.6, 71.6, 2, "73% F 2p"], [19.6, 65.7, 4, "50% F 2p, 22% C 2p"], [21.1, 75.9, 8, "71% F 2p"], [21.3, 56.8, 2, "39% C 2p, 38% F 2p"], [22.3, 63.2, 2, "37% F 2p, 28% C 2p"], [23.1, 71.4, 2, "40% F 2p, 20% O 2p"], [24.6, 68.6, 2, "31% F 2p, 24% C 2p"], [25.5, 61.4, 2, "32% C 2p, 27% C 2s"], [27.0, 51.0, 2, "49% C 2s, 27% C 2p"], [34.1, 72.8, 4, "57% O 2s"], [37.9, 105.3, 4, "88% F 2s"], [38.8, 105.4, 4, "82% F 2s"], [38.9, 102.0, 6, "81% F 2s"], [40.4, 89.3, 4, "68% F 2s, 21% C 2s", "DFT's"], [283.2, 435.4, 6, "99% C 1s", "DFT's"], [287.5, 435.9, 4, "100% C 1s", "DFT's"], [525.1, 793.7, 4, "100% O 1s", "DFT's"], [675.2, 1012.8, 18, "100% F 1s", "DFT's"]], "BEB_cross_section_Å²": {"12 eV": 0.0551, "15 eV": 0.488, "20 eV": 2.96, "30 eV": 9.77, "50 eV": 17.7, "70 eV": 21.0, "100 eV": 22.6, "200 eV": 20.6, "500 eV": 13.5, "1000 eV": 8.61}, "its_peak": {"eV": 111, "Å²": 22.6}, "BEB_rate_coefficient_for_Maxwellian_electrons_m³_per_s": {"kT = 2 eV": 9e-17, "kT = 3 eV": 1.2e-15, "kT = 5 eV": 1.2e-14, "kT = 10 eV": 9.3e-14}, "agreement": "Its first level, at 11.34 eV, is 2% above ωB97M-V's vertical ionisation energy. Its peak is 20% above that on Hartree–Fock's levels, and its rate at kT = 3 eV is 53% above theirs."}, "in_ωB97M-V": {"dipole_moment_D": 2.4, "mean_polarisability_Å³": 14.0}, "atoms_in_ωB97X-D3(BJ)_Å": "Si 0.000 0.000 0.000; F 0.817 0.773 1.109; F -0.318 1.090 -1.086; F 0.955 -1.165 -0.441; F -2.401 -2.319 -3.867; C -3.125 -2.311 -2.756; F -3.419 -3.579 -2.416; F -4.283 -1.667 -2.993; C -2.376 -1.621 -1.586; O -1.247 -1.209 -1.766; C -3.101 -1.525 -0.326; C -2.523 -0.982 0.764; C -3.268 -0.888 2.100; F -4.503 -1.400 2.011; F -2.602 -1.556 3.050; F -3.369 0.393 2.480; O -1.306 -0.478 0.879; H -4.119 -1.903 -0.254", "run_times": ["ωB97X-D3(BJ) relaxations of a neutral species, with its vibrations, and its single points in four functionals and with spin–orbit coupling, and its ions at that structure, its Hartree–Fock orbitals and its dipole in small fields, in PySCF (18 atoms): 2,188 s on 16 vCPUs (AMD EPYC).", "ωB97X-D3(BJ) single points of a neutral and its cation, with the neutral's Hartree–Fock orbitals and G0W0 levels, in PySCF (18 atoms): 785 s on 16 vCPUs (AMD EPYC)."]}